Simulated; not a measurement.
{"series": "Fluorite oxides with 2 Sn on cation sites and 2 uncompensated anion vacancies, in a cell of 32 formula units, stress-free", "what_changes": "the host", "about": "These values are gathered from the members' own records, and the series may have further members that aren't given here. A pair of members is compared in the methods that have both. The methods disagree on it if two put it in opposite orders, each by more than any stated margin, and it's otherwise too close to tell if one is within that margin. Signs are counted likewise. A percentage is null where the mean size is within the margin. Agreement between methods doesn't show that they're right.", "quantities": [{"quantity": "the monoclinic (P2₁/c) phase's energy over the polar phase's, in meV per formula unit", "methods_and_checks": ["DFT, from structures that the learned potential PET-MAD proposed. Each semilocal functional has its own relaxations, and any other method is a single point on those of r²SCAN+rVV10. The nearest checks against measurements follow, for r²SCAN+rVV10. The tetragonal phase's energy over the monoclinic's at 0 K, against the heats of that change in hot HfO2 and ZrO2: 28% too high on 2 values (mark 30%); the change is 98% off. This missed our marks. Whether the dopants with which one lab found a high remanent polarisation (Y, La, Sr, Ba, Nd, Sm and Er) favour polar over monoclinic HfO2, at 6.25%, more than those with a low one (Al, Ga, In, Mg, Co and Ni): 42 of 42 pairs go the right way. This met our marks. The order within either group wasn't tested. Which way HfO2's phases move with more Y, Sr, Ba, Mg or Ce, against experiment: 5 of 6 go the right way. This met our marks. The wrong one is Mg's."], "members": [{"member": "Hf0.5Zr0.5O2", "r²SCAN+rVV10": -20.1, "r²SCAN": -33.1, "PBEsol": -34.5, "LDA": -24.6, "HSE06": -41.8}, {"member": "HfO2", "r²SCAN+rVV10": -26.8, "r²SCAN": -40.7, "PBEsol": -40.0, "LDA": -31.1, "HSE06": -47.0}, {"member": "ZrO2", "r²SCAN+rVV10": -16.3, "r²SCAN": -28.5, "PBEsol": -32.1, "LDA": -21.8, "HSE06": -36.7}], "agreement": {"margin": 2.0, "all methods": {"on_each_member's_sign": {"agree": 3, "disagree": 0}, "on_each_pair's_order": {"agree": 3, "disagree": 0}}, "r²SCAN against r²SCAN+rVV10": {"on_each_member's_sign": {"agree": 3, "disagree": 0}, "on_each_pair's_order": {"agree": 3, "disagree": 0}, "mean_difference": -13.0, "mean_absolute_difference_as_percent_of_the_mean_size": 61.9, "mean_absolute_difference_in_changes_between_members_as_percent_of_their_mean_size": 16.2}, "PBEsol against r²SCAN+rVV10": {"on_each_member's_sign": {"agree": 3, "disagree": 0}, "on_each_pair's_order": {"agree": 3, "disagree": 0}, "mean_difference": -14.5, "mean_absolute_difference_as_percent_of_the_mean_size": 68.7, "mean_absolute_difference_in_changes_between_members_as_percent_of_their_mean_size": 24.8}, "LDA against r²SCAN+rVV10": {"on_each_member's_sign": {"agree": 3, "disagree": 0}, "on_each_pair's_order": {"agree": 3, "disagree": 0}, "mean_difference": -4.77, "mean_absolute_difference_as_percent_of_the_mean_size": 22.6, "mean_absolute_difference_in_changes_between_members_as_percent_of_their_mean_size": 11.4}, "HSE06 against r²SCAN+rVV10": {"on_each_member's_sign": {"agree": 3, "disagree": 0}, "on_each_pair's_order": {"agree": 3, "disagree": 0}, "mean_difference": -20.8, "mean_absolute_difference_as_percent_of_the_mean_size": 98.6, "mean_absolute_difference_in_changes_between_members_as_percent_of_their_mean_size": 14.3}}}, {"quantity": "the tetragonal (P4₂/nmc) phase's energy over the polar phase's, in meV per formula unit", "methods_and_checks": ["DFT, from structures that the learned potential PET-MAD proposed. Each semilocal functional has its own relaxations, and any other method is a single point on those of r²SCAN+rVV10. The nearest checks against measurements follow, for r²SCAN+rVV10. The tetragonal phase's energy over the monoclinic's at 0 K, against the heats of that change in hot HfO2 and ZrO2: 28% too high on 2 values (mark 30%); the change is 98% off. This missed our marks. Whether the dopants with which one lab found a high remanent polarisation (Y, La, Sr, Ba, Nd, Sm and Er) favour polar over monoclinic HfO2, at 6.25%, more than those with a low one (Al, Ga, In, Mg, Co and Ni): 42 of 42 pairs go the right way. This met our marks. The order within either group wasn't tested. Which way HfO2's phases move with more Y, Sr, Ba, Mg or Ce, against experiment: 5 of 6 go the right way. This met our marks. The wrong one is Mg's."], "members": [{"member": "Hf0.5Zr0.5O2", "r²SCAN+rVV10": 29.1, "r²SCAN": 31.0, "PBEsol": 26.4, "LDA": 17.2, "HSE06": 27.7}, {"member": "HfO2", "r²SCAN+rVV10": 47.9, "r²SCAN": 47.2, "PBEsol": 44.1, "LDA": 40.1, "HSE06": 41.6}, {"member": "ZrO2", "r²SCAN+rVV10": 5.4, "r²SCAN": 9.0, "PBEsol": 6.0, "LDA": -8.0, "HSE06": 9.9}], "agreement": {"margin": 2.0, "all methods": {"on_each_member's_sign": {"agree": 2, "disagree": 1}, "on_each_pair's_order": {"agree": 3, "disagree": 0}}, "r²SCAN against r²SCAN+rVV10": {"on_each_member's_sign": {"agree": 3, "disagree": 0}, "on_each_pair's_order": {"agree": 3, "disagree": 0}, "mean_difference": 1.6, "mean_absolute_difference_as_percent_of_the_mean_size": 7.5, "mean_absolute_difference_in_changes_between_members_as_percent_of_their_mean_size": 10.1}, "PBEsol against r²SCAN+rVV10": {"on_each_member's_sign": {"agree": 3, "disagree": 0}, "on_each_pair's_order": {"agree": 3, "disagree": 0}, "mean_difference": -1.97, "mean_absolute_difference_as_percent_of_the_mean_size": 8.6, "mean_absolute_difference_in_changes_between_members_as_percent_of_their_mean_size": 10.4}, "LDA against r²SCAN+rVV10": {"on_each_member's_sign": {"agree": 2, "disagree": 1}, "on_each_pair's_order": {"agree": 3, "disagree": 0}, "mean_difference": -11.0, "mean_absolute_difference_as_percent_of_the_mean_size": 40.2, "mean_absolute_difference_in_changes_between_members_as_percent_of_their_mean_size": 13.2}, "HSE06 against r²SCAN+rVV10": {"on_each_member's_sign": {"agree": 3, "disagree": 0}, "on_each_pair's_order": {"agree": 3, "disagree": 0}, "mean_difference": -1.07, "mean_absolute_difference_as_percent_of_the_mean_size": 14.8, "mean_absolute_difference_in_changes_between_members_as_percent_of_their_mean_size": 25.4}}}, {"quantity": "the polar phase's gap, in eV", "methods_and_checks": ["DFT, from structures that the learned potential PET-MAD proposed. Each semilocal functional has its own relaxations, and any other method is a single point on those of r²SCAN+rVV10. The gap counts a defect's level. The nearest checks against measurements follow. The HSE06 gap, against a film of Hf0.5Zr0.5O2: 6% too high on 1 value (mark 10%). This met our marks."], "members": [{"member": "Hf0.5Zr0.5O2", "r²SCAN+rVV10": 2.86, "r²SCAN": 2.86, "PBEsol": 2.44, "LDA": 2.44, "HSE06": 3.51}, {"member": "HfO2", "r²SCAN+rVV10": 2.97, "r²SCAN": 2.97, "PBEsol": 2.52, "LDA": 2.52, "HSE06": 3.62}, {"member": "ZrO2", "r²SCAN+rVV10": 2.75, "r²SCAN": 2.77, "PBEsol": 2.36, "LDA": 2.34, "HSE06": 3.39}], "agreement": {"margin": 0.03, "all methods": {"on_each_member's_sign": {"agree": 3, "disagree": 0}, "on_each_pair's_order": {"agree": 3, "disagree": 0}}, "r²SCAN against r²SCAN+rVV10": {"on_each_member's_sign": {"agree": 3, "disagree": 0}, "on_each_pair's_order": {"agree": 3, "disagree": 0}, "mean_difference": 0.00667, "mean_absolute_difference_as_percent_of_the_mean_size": 0.2, "mean_absolute_difference_in_changes_between_members_as_percent_of_their_mean_size": 9.1}, "PBEsol against r²SCAN+rVV10": {"on_each_member's_sign": {"agree": 3, "disagree": 0}, "on_each_pair's_order": {"agree": 3, "disagree": 0}, "mean_difference": -0.42, "mean_absolute_difference_as_percent_of_the_mean_size": 14.7, "mean_absolute_difference_in_changes_between_members_as_percent_of_their_mean_size": 27.3}, "LDA against r²SCAN+rVV10": {"on_each_member's_sign": {"agree": 3, "disagree": 0}, "on_each_pair's_order": {"agree": 3, "disagree": 0}, "mean_difference": -0.427, "mean_absolute_difference_as_percent_of_the_mean_size": 14.9, "mean_absolute_difference_in_changes_between_members_as_percent_of_their_mean_size": 18.2}, "HSE06 against r²SCAN+rVV10": {"on_each_member's_sign": {"agree": 3, "disagree": 0}, "on_each_pair's_order": {"agree": 3, "disagree": 0}, "mean_difference": 0.647, "mean_absolute_difference_as_percent_of_the_mean_size": 22.6, "mean_absolute_difference_in_changes_between_members_as_percent_of_their_mean_size": 4.5}}}, {"quantity": "the barrier to uniform reversal by the tetragonal structure, in meV per formula unit", "methods_and_checks": ["DFT, from structures that the learned potential PET-MAD proposed. Each semilocal functional has its own relaxations, and any other method is a single point on those of r²SCAN+rVV10. A barrier is its top over the starting state, so it leaves out the larger climb from any lower structure on the way. Barriers have no measured values. The nearest checks against measurements follow, for r²SCAN+rVV10. The steepest slope of a uniform reversal's energy against its polarisation, on the route where it's least, against the coercive fields along c of (111) HfO2 films with Ce, Y or Zr: 7.7 times as large on 5 values (mark 50%). This missed our marks. Films switch by nuclei and moving walls."], "members": [{"member": "Hf0.5Zr0.5O2", "r²SCAN+rVV10": 64.4, "r²SCAN": 61.3, "PBEsol": 62.3, "LDA": 63.1, "HSE06": 59.9}, {"member": "HfO2", "r²SCAN+rVV10": 80.7, "r²SCAN": 76.7, "PBEsol": 75.6, "LDA": 78.7, "HSE06": 72.7}, {"member": "ZrO2", "note": "No value, as the reversed state relaxed to a structure nearer to the tetragonal phase."}], "agreement": {"margin": 2.0, "all methods": {"on_each_member's_sign": {"agree": 2, "disagree": 0}, "on_each_pair's_order": {"agree": 1, "disagree": 0}}, "r²SCAN against r²SCAN+rVV10": {"on_each_member's_sign": {"agree": 2, "disagree": 0}, "on_each_pair's_order": {"agree": 1, "disagree": 0}, "mean_difference": -3.55, "mean_absolute_difference_as_percent_of_the_mean_size": 4.9, "mean_absolute_difference_in_changes_between_members_as_percent_of_their_mean_size": 5.5}, "PBEsol against r²SCAN+rVV10": {"on_each_member's_sign": {"agree": 2, "disagree": 0}, "on_each_pair's_order": {"agree": 1, "disagree": 0}, "mean_difference": -3.6, "mean_absolute_difference_as_percent_of_the_mean_size": 5.0, "mean_absolute_difference_in_changes_between_members_as_percent_of_their_mean_size": 18.4}, "LDA against r²SCAN+rVV10": {"on_each_member's_sign": {"agree": 2, "disagree": 0}, "on_each_pair's_order": {"agree": 1, "disagree": 0}, "mean_difference": -1.65, "mean_absolute_difference_as_percent_of_the_mean_size": 2.3, "mean_absolute_difference_in_changes_between_members_as_percent_of_their_mean_size": 4.3}, "HSE06 against r²SCAN+rVV10": {"on_each_member's_sign": {"agree": 2, "disagree": 0}, "on_each_pair's_order": {"agree": 1, "disagree": 0}, "mean_difference": -6.25, "mean_absolute_difference_as_percent_of_the_mean_size": 8.6, "mean_absolute_difference_in_changes_between_members_as_percent_of_their_mean_size": 21.5}}}, {"quantity": "the barrier to uniform reversal across the cation planes, in meV per formula unit", "methods_and_checks": ["DFT, from structures that the learned potential PET-MAD proposed. Each semilocal functional has its own relaxations, and any other method is a single point on those of r²SCAN+rVV10. A barrier is its top over the starting state, so it leaves out the larger climb from any lower structure on the way. Barriers have no measured values. The nearest checks against measurements follow, for r²SCAN+rVV10. The steepest slope of a uniform reversal's energy against its polarisation, on the route where it's least, against the coercive fields along c of (111) HfO2 films with Ce, Y or Zr: 7.7 times as large on 5 values (mark 50%). This missed our marks. Films switch by nuclei and moving walls."], "members": [{"member": "Hf0.5Zr0.5O2", "r²SCAN+rVV10": 130.1, "r²SCAN": 142.3, "PBEsol": 130.4, "LDA": 125.9, "HSE06": 159.3}, {"member": "HfO2", "r²SCAN+rVV10": 143.8, "r²SCAN": 156.5, "PBEsol": 142.5, "LDA": 137.6, "HSE06": 171.9}, {"member": "ZrO2", "r²SCAN+rVV10": 113.6, "r²SCAN": 126.0, "PBEsol": 116.5, "LDA": 112.0, "HSE06": 145.4}], "agreement": {"margin": 2.0, "all methods": {"on_each_member's_sign": {"agree": 3, "disagree": 0}, "on_each_pair's_order": {"agree": 3, "disagree": 0}}, "r²SCAN against r²SCAN+rVV10": {"on_each_member's_sign": {"agree": 3, "disagree": 0}, "on_each_pair's_order": {"agree": 3, "disagree": 0}, "mean_difference": 12.4, "mean_absolute_difference_as_percent_of_the_mean_size": 9.6, "mean_absolute_difference_in_changes_between_members_as_percent_of_their_mean_size": 1.7}, "PBEsol against r²SCAN+rVV10": {"on_each_member's_sign": {"agree": 3, "disagree": 0}, "on_each_pair's_order": {"agree": 3, "disagree": 0}, "mean_difference": 0.633, "mean_absolute_difference_as_percent_of_the_mean_size": 1.2, "mean_absolute_difference_in_changes_between_members_as_percent_of_their_mean_size": 13.9}, "LDA against r²SCAN+rVV10": {"on_each_member's_sign": {"agree": 3, "disagree": 0}, "on_each_pair's_order": {"agree": 3, "disagree": 0}, "mean_difference": -4.0, "mean_absolute_difference_as_percent_of_the_mean_size": 3.1, "mean_absolute_difference_in_changes_between_members_as_percent_of_their_mean_size": 15.2}, "HSE06 against r²SCAN+rVV10": {"on_each_member's_sign": {"agree": 3, "disagree": 0}, "on_each_pair's_order": {"agree": 3, "disagree": 0}, "mean_difference": 29.7, "mean_absolute_difference_as_percent_of_the_mean_size": 23.0, "mean_absolute_difference_in_changes_between_members_as_percent_of_their_mean_size": 12.3}}}, {"quantity": "the barrier on the lowest free path found, in meV per formula unit", "methods_and_checks": ["DFT, from structures that the learned potential PET-MAD proposed. Each semilocal functional has its own relaxations, and any other method is a single point on those of r²SCAN+rVV10. A barrier is its top over the starting state, so it leaves out the larger climb from any lower structure on the way. On a free path the rows of atoms needn't reverse in step, so its barrier depends on the cell's size. The main method is r²SCAN+rVV10. The other methods have only the saddle that is highest in the main one. Barriers have no measured values. The nearest checks against measurements follow, for r²SCAN+rVV10. The steepest slope of a uniform reversal's energy against its polarisation, on the route where it's least, against the coercive fields along c of (111) HfO2 films with Ce, Y or Zr: 7.7 times as large on 5 values (mark 50%). This missed our marks. Films switch by nuclei and moving walls."], "members": [{"member": "Hf0.5Zr0.5O2", "r²SCAN+rVV10": 35.9, "r²SCAN": 42.0, "PBEsol": 35.6, "LDA": 32.7, "HSE06": 48.8}, {"member": "HfO2", "r²SCAN+rVV10": 36.6, "r²SCAN": 42.6, "PBEsol": 36.1, "LDA": 33.5, "HSE06": 48.7}, {"member": "ZrO2", "note": "Not every route had a reversed state to search towards.", "r²SCAN+rVV10": 32.3, "r²SCAN": 38.8, "PBEsol": 32.6, "LDA": 29.6, "HSE06": 46.2}], "agreement": {"margin": 2.0, "all methods": {"on_each_member's_sign": {"agree": 3, "disagree": 0}, "on_each_pair's_order": {"agree": 2, "disagree": 0, "too_close_to_tell": 1}}, "r²SCAN against r²SCAN+rVV10": {"on_each_member's_sign": {"agree": 3, "disagree": 0}, "on_each_pair's_order": {"agree": 2, "disagree": 0, "too_close_to_tell": 1}, "mean_difference": 6.2, "mean_absolute_difference_as_percent_of_the_mean_size": 17.7, "mean_absolute_difference_in_changes_between_members_as_percent_of_their_mean_size": 11.6}, "PBEsol against r²SCAN+rVV10": {"on_each_member's_sign": {"agree": 3, "disagree": 0}, "on_each_pair's_order": {"agree": 2, "disagree": 0, "too_close_to_tell": 1}, "mean_difference": -0.167, "mean_absolute_difference_as_percent_of_the_mean_size": 1.0, "mean_absolute_difference_in_changes_between_members_as_percent_of_their_mean_size": 18.6}, "LDA against r²SCAN+rVV10": {"on_each_member's_sign": {"agree": 3, "disagree": 0}, "on_each_pair's_order": {"agree": 2, "disagree": 0, "too_close_to_tell": 1}, "mean_difference": -3.0, "mean_absolute_difference_as_percent_of_the_mean_size": 8.6, "mean_absolute_difference_in_changes_between_members_as_percent_of_their_mean_size": 11.6}, "HSE06 against r²SCAN+rVV10": {"on_each_member's_sign": {"agree": 3, "disagree": 0}, "on_each_pair's_order": {"agree": 2, "disagree": 0, "too_close_to_tell": 1}, "mean_difference": 13.0, "mean_absolute_difference_as_percent_of_the_mean_size": 37.1, "mean_absolute_difference_in_changes_between_members_as_percent_of_their_mean_size": 41.9}}}, {"quantity": "the polarisation that reverses by the tetragonal structure, in μC/cm²", "methods_and_checks": ["DFT, from structures that the learned potential PET-MAD proposed. Each semilocal functional has its own relaxations, and any other method is a single point on those of r²SCAN+rVV10. The nearest checks against measurements follow, for r²SCAN+rVV10. The polarisation by the tetragonal route, against spontaneous ones inferred from Y-doped HfO2 films: 12% off on 3 values (mark 20%). This met our marks. That polarisation, against √3 times the remanent one of (111) HfO2 films with Ce, Y or Zr: 2.1 times as large on 5 values (mark 20%); the changes are 46% off; 2 of 2 go the right way. This missed our marks. A remanent value counts only the part of a film that is polar and switches."], "members": [{"member": "Hf0.5Zr0.5O2", "r²SCAN+rVV10": 44.0, "r²SCAN": 41.6, "PBEsol": 44.8, "LDA": 47.2}, {"member": "HfO2", "r²SCAN+rVV10": 45.7, "r²SCAN": 43.5, "PBEsol": 45.8, "LDA": 48.4}, {"member": "ZrO2", "note": "No value, as the reversed state relaxed to a structure nearer to the tetragonal phase."}], "agreement": {"margin": 0.3, "all methods": {"on_each_member's_sign": {"agree": 2, "disagree": 0}, "on_each_pair's_order": {"agree": 1, "disagree": 0}}, "r²SCAN against r²SCAN+rVV10": {"on_each_member's_sign": {"agree": 2, "disagree": 0}, "on_each_pair's_order": {"agree": 1, "disagree": 0}, "mean_difference": -2.3, "mean_absolute_difference_as_percent_of_the_mean_size": 5.1, "mean_absolute_difference_in_changes_between_members_as_percent_of_their_mean_size": 11.8}, "PBEsol against r²SCAN+rVV10": {"on_each_member's_sign": {"agree": 2, "disagree": 0}, "on_each_pair's_order": {"agree": 1, "disagree": 0}, "mean_difference": 0.45, "mean_absolute_difference_as_percent_of_the_mean_size": 1.0, "mean_absolute_difference_in_changes_between_members_as_percent_of_their_mean_size": 41.2}, "LDA against r²SCAN+rVV10": {"on_each_member's_sign": {"agree": 2, "disagree": 0}, "on_each_pair's_order": {"agree": 1, "disagree": 0}, "mean_difference": 2.95, "mean_absolute_difference_as_percent_of_the_mean_size": 6.6, "mean_absolute_difference_in_changes_between_members_as_percent_of_their_mean_size": 29.4}}}, {"quantity": "the polarisation that reverses across the cation planes, in μC/cm²", "methods_and_checks": ["DFT, from structures that the learned potential PET-MAD proposed. Each semilocal functional has its own relaxations, and any other method is a single point on those of r²SCAN+rVV10. The nearest checks against measurements follow, for r²SCAN+rVV10. The polarisation by the tetragonal route, against spontaneous ones inferred from Y-doped HfO2 films: 12% off on 3 values (mark 20%). This met our marks. That polarisation, against √3 times the remanent one of (111) HfO2 films with Ce, Y or Zr: 2.1 times as large on 5 values (mark 20%); the changes are 46% off; 2 of 2 go the right way. This missed our marks. A remanent value counts only the part of a film that is polar and switches."], "members": [{"member": "Hf0.5Zr0.5O2", "r²SCAN+rVV10": 66.2, "r²SCAN": 67.8, "PBEsol": 65.7, "LDA": 65.3}, {"member": "HfO2", "r²SCAN+rVV10": 66.8, "r²SCAN": 68.4, "PBEsol": 66.4, "LDA": 65.9}, {"member": "ZrO2", "r²SCAN+rVV10": 65.7, "r²SCAN": 67.5, "PBEsol": 65.3, "LDA": 65.0}], "agreement": {"margin": 0.3, "all methods": {"on_each_member's_sign": {"agree": 3, "disagree": 0}, "on_each_pair's_order": {"agree": 2, "disagree": 0, "too_close_to_tell": 1}}, "r²SCAN against r²SCAN+rVV10": {"on_each_member's_sign": {"agree": 3, "disagree": 0}, "on_each_pair's_order": {"agree": 2, "disagree": 0, "too_close_to_tell": 1}, "mean_difference": 1.67, "mean_absolute_difference_as_percent_of_the_mean_size": 2.5, "mean_absolute_difference_in_changes_between_members_as_percent_of_their_mean_size": 18.2}, "PBEsol against r²SCAN+rVV10": {"on_each_member's_sign": {"agree": 3, "disagree": 0}, "on_each_pair's_order": {"agree": 3, "disagree": 0}, "mean_difference": -0.433, "mean_absolute_difference_as_percent_of_the_mean_size": 0.7, "mean_absolute_difference_in_changes_between_members_as_percent_of_their_mean_size": 9.1}, "LDA against r²SCAN+rVV10": {"on_each_member's_sign": {"agree": 3, "disagree": 0}, "on_each_pair's_order": {"agree": 2, "disagree": 0, "too_close_to_tell": 1}, "mean_difference": -0.833, "mean_absolute_difference_as_percent_of_the_mean_size": 1.3, "mean_absolute_difference_in_changes_between_members_as_percent_of_their_mean_size": 18.2}}}]}